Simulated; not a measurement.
{"material": "AlN with Gd on 4.17% of the cation sites, stress-free", "wanted": "its permittivity, stiffness and piezoelectric constants", "series": ["AlN with 2 X on cation sites, in a cell of 48 formula units, stress-free: the element X changes", "Wurtzites with 2 Gd on cation sites, in a cell of 48 formula units, stress-free: the host changes", "AlN with n Gd on cation sites, in a cell of 48 formula units, stress-free: the number n changes"], "method": "Plane-wave PAW DFT in our DFT code, at 0 K, in a neutral periodic cell of 48 formula units, Al46Gd2N48, with a smooth cutoff centred at 570 eV (510 in HSE06). Structures were searched with the learned potential PET-MAD, and relaxed on the forces of r²SCAN+rVV10. The cations are in one fixed quasi-random arrangement. The cell's a and c are relaxed, and it keeps its hexagonal shape. The 4f shell of Gd is held in the core. Values in r²SCAN, PBEsol, LDA and HSE06 are each relaxed again in that functional, on its own lattice. Gaps are between the last filled and the first empty level on four k-points that include Γ, after a search for lower electronic states. Optical permittivities and Born charges are by perturbation theory, on k-points that our DFT code refines. The ions' harmonic response, the stiffness and the Berry phases are by finite differences on the k-point (¼, ¼, ¼), and in HSE06 on those four points.", "definitions": "Permittivities are relative and at fixed strain, stiffnesses are at fixed field, and piezoelectric constants are the proper ones. All are those of one domain, with no part from moving walls, hopping defects or a change of phase. Axis 3 is c, from a cation to the anion that it bonds along c, and the tensors are averaged about it. d33f = e33/C33 and e31f = e31 − e33·C13/C33 are a clamped film's, kt² = e33²/(e33² + ε₀·ε33·C33), and the sound speed is the longitudinal one at open circuit. The effective polar frequency is that at which one vibration with all the Born charges' strength would give the ions' part of the permittivity. The shifts are means along axis 3, for a field or a strain along it, and linearity is tested only there. Coordinations are Hoppe's effective ones.", "known_errors": ["Mean errors of r²SCAN+rVV10 against measurements at room temperature, with marks that were set beforehand: undoped wurtzites' stiffness, 5% on 15 values (mark 10%); undoped wurtzites' piezoelectric constants, 17% on 6 values (mark 20%); undoped wurtzites' static permittivity, 8% on 5 values (mark 15%); AlScN's stiffness, 5% on 14 values (mark 10%) and 8% on 6 changes with doping (mark 50%); AlScN's piezoelectric constants e, 10% on 11 values (mark 20%) and 22% on 2 changes with doping (mark 50%); AlScN's piezoelectric constants d, 13% on 7 values (mark 30%); d33 in wurtzite alloys other than AlScN, 57% on 4 values (mark 30%), which misses; their gain in d33, 37% on 6 changes with doping (mark 50%); AlN alloys' coupling, 36% on 7 values (mark 30%) and 65% on 2 changes with doping (mark 50%), which misses; AlN alloys' sound speed, 6% on 5 values (mark 7%) and 20% on 3 changes with doping (mark 50%); AlN alloys' static permittivity, 19% on 8 values (mark 20%); wurtzites' optical permittivity, 12% on 11 values (mark 10%) and 37% on 5 changes with doping (mark 50%), which misses.", "For AlN and its alloys alone, the sizes were off by these amounts: static permittivity −35 to +15% (9 values); constants e −13 to +24% (14 values); constants d −22 to +28% (9 values); coupling −4 to +94% (7 values); stiffness −16 to +14% (19 values); optical permittivity −6 to −3% (3 values).", "Most alloys' measured values are films' or resonators', and laboratories differ by up to about half, so that error may not all be the method's. Strained films, GaN's piezoelectric constants and hosts other than AlN, GaN and ZnO weren't checked against measurements.", "Against denser k-meshes, in three alloys, the semilocal permittivities, stiffnesses and e33 moved by 0.2% at most, and the shears' e by under 2%.", "In 8 polar cells VASP, along our DFT code's patterns of shifts, differed on average by 12.6% in the ions' part of ε33, 1.2% in e33 and 0.3% in C33.", "In 12 nitride alloys, the standard deviation between two or three quasi-random arrangements was 0 to 8% in e33, 1 to 12% in d33f and 0 to 5% in ε33."], "phases": {"wurtzite": {"static_permittivity_33": {"r²SCAN+rVV10": 9.67, "r²SCAN": 9.7, "PBEsol": 10.34, "LDA": 10.07, "HSE06": 9.66}, "static_permittivity_11": {"r²SCAN+rVV10": 8.18, "r²SCAN": 8.2, "PBEsol": 8.69, "LDA": 8.49, "HSE06": 8.12}, "optical_permittivity_33": {"r²SCAN+rVV10": 4.53, "r²SCAN": 4.52, "PBEsol": 4.94, "LDA": 4.84, "HSE06": 4.44}, "optical_permittivity_11": {"r²SCAN+rVV10": 4.37, "r²SCAN": 4.35, "PBEsol": 4.74, "LDA": 4.65, "HSE06": 4.28}, "e33_C_per_m2": {"r²SCAN+rVV10": 1.54, "r²SCAN": 1.5, "PBEsol": 1.62, "LDA": 1.69, "HSE06": 1.57}, "e31_C_per_m2": {"r²SCAN+rVV10": -0.6, "r²SCAN": -0.58, "PBEsol": -0.64, "LDA": -0.67, "HSE06": -0.61}, "e15_C_per_m2": {"r²SCAN+rVV10": -0.35, "r²SCAN": -0.34, "PBEsol": -0.37, "LDA": -0.39, "HSE06": -0.35}, "d33_pm_per_V": {"r²SCAN+rVV10": 5.8, "r²SCAN": 5.6, "PBEsol": 6.9, "LDA": 6.8, "HSE06": 6.0}, "d31_pm_per_V": {"r²SCAN+rVV10": -2.4, "r²SCAN": -2.3, "PBEsol": -2.9, "LDA": -2.9, "HSE06": -2.5}, "d15_pm_per_V": {"r²SCAN+rVV10": -3.1, "r²SCAN": -3.0, "PBEsol": -3.6, "LDA": -3.7, "HSE06": -3.1}, "d33f_pm_per_V": {"r²SCAN+rVV10": 4.3, "r²SCAN": 4.18, "PBEsol": 4.93, "LDA": 4.9, "HSE06": 4.42}, "e31f_C_per_m2": {"r²SCAN+rVV10": -1.08, "r²SCAN": -1.04, "PBEsol": -1.19, "LDA": -1.24, "HSE06": -1.11}, "thickness_coupling_kt2_percent": {"r²SCAN+rVV10": 7.2, "r²SCAN": 6.8, "PBEsol": 8.0, "LDA": 8.5, "HSE06": 7.5}, "C33_GPa": {"r²SCAN+rVV10": 358, "r²SCAN": 358, "PBEsol": 329, "LDA": 345, "HSE06": 355}, "C11_GPa": {"r²SCAN+rVV10": 380, "r²SCAN": 379, "PBEsol": 353, "LDA": 369, "HSE06": 379}, "C12_GPa": {"r²SCAN+rVV10": 139, "r²SCAN": 136, "PBEsol": 134, "LDA": 142, "HSE06": 139}, "C13_GPa": {"r²SCAN+rVV10": 111, "r²SCAN": 109, "PBEsol": 110, "LDA": 117, "HSE06": 113}, "C44_GPa": {"r²SCAN+rVV10": 113, "r²SCAN": 113, "PBEsol": 103, "LDA": 107, "HSE06": 113}, "sound_speed_along_c_km_per_s": {"r²SCAN+rVV10": 10.33, "r²SCAN": 10.32, "PBEsol": 9.99, "LDA": 10.12, "HSE06": 10.3}, "gap_eV": {"r²SCAN+rVV10": 4.53, "r²SCAN": 4.55, "PBEsol": 3.81, "LDA": 4.07, "HSE06": 5.29}, "lattice_constants_A": {"r²SCAN+rVV10": [3.134, 5.01], "r²SCAN": [3.138, 5.017], "PBEsol": [3.143, 5.018], "LDA": [3.118, 4.978], "HSE06": [3.136, 5.005]}, "what_explains_them_in_r²SCAN+rVV10": {"c_over_a": 1.599, "mean_u": 0.3822, "least_and_most_buckling_of_a_column_A": [0.4, 0.64], "volume_per_cation_site_A3": 21.31, "density_g_per_cm3": 3.617, "by_element": {"Al": {"coordination": 4.0, "bond_A": 1.895, "bader_charge_e": 2.5, "born_charge_11_33_e": [2.55, 2.7], "shift_against_N_pm_per_MV_per_cm": 0.22, "shift_against_N_pm_per_percent_of_strain": 0.91}, "Gd": {"coordination": 4.0, "bond_A": 2.206, "bader_charge_e": 1.87, "born_charge_11_33_e": [3.18, 3.31], "shift_against_N_pm_per_MV_per_cm": 0.3, "shift_against_N_pm_per_percent_of_strain": 2.42}, "N": {"coordination": 3.9, "bond_A": 1.898, "bader_charge_e": -2.47, "born_charge_11_33_e": [-2.57, -2.72]}}, "largest_shear_stress_that_the_held_shape_leaves_GPa": 0.2, "effective_polar_frequency_11_33_per_cm": [654, 596], "ions'_part_of_the_permittivity_33": {"linear": 5.14, "between fields of ±1 MV/cm": 5.13}, "with_the_ions_clamped": {"e33_C_per_m2": -0.46, "C33_GPa": 455}, "ions'_part_of_e33_C_per_m2": {"linear": 2.0, "between strains of ±0.5%": 2.0}}}}, "changes": {"from": "AlN, stress-free", "the wurtzite phase's static permittivity along c": {"r²SCAN+rVV10": 0.52, "r²SCAN": 0.53, "PBEsol": 0.55, "LDA": 0.54, "HSE06": 0.51, "methods_agree_on_the_sign": "yes"}, "the wurtzite phase's e33, in C/m²": {"r²SCAN+rVV10": 0.03, "r²SCAN": 0.04, "PBEsol": 0.03, "LDA": 0.05, "HSE06": 0.04, "methods_agree_on_the_sign": "yes"}, "the wurtzite phase's d33 with its plane clamped, in pm/V": {"r²SCAN+rVV10": 0.38, "r²SCAN": 0.37, "PBEsol": 0.45, "LDA": 0.47, "HSE06": 0.4, "methods_agree_on_the_sign": "yes"}, "the wurtzite phase's thickness coupling kt², in %": {"r²SCAN+rVV10": 0.4, "r²SCAN": 0.4, "PBEsol": 0.4, "LDA": 0.6, "HSE06": 0.4, "methods_agree_on_the_sign": "yes"}, "the wurtzite phase's C33, in GPa": {"r²SCAN+rVV10": -26, "r²SCAN": -26, "PBEsol": -25, "LDA": -26, "HSE06": -26, "methods_agree_on_the_sign": "yes"}}, "r²SCAN+rVV10_structure_of_the_wurtzite_phase": {"cell_A": [[9.403, 0.0, 0.0], [0.0, 10.857, 0.0], [0.0, 0.0, 10.02]], "fractional_positions": {"Al": "0.9993 0.0019 0.0002; 0.1645 0.2524 0.9998; 0.0026 0.1676 0.2502; 0.1653 0.4194 0.2500; 0.9964 0.9984 0.4997; 0.1648 0.2584 0.4996; 0.0010 0.1666 0.7488; 0.1665 0.4177 0.7498; 0.9994 0.4998 0.9997; 0.1662 0.7472 0.0009; 0.0031 0.6675 0.2497; 0.1605 0.9133 0.2438; 0.9966 0.4995 0.4999; 0.1613 0.7452 0.4990; 0.0014 0.6654 0.7507; 0.1647 0.9151 0.7577; 0.3323 0.0012 0.0016; 0.5009 0.2503 0.0003; 0.3304 0.1745 0.2448; 0.4994 0.4108 0.2492; 0.5016 0.2568 0.4991; 0.3324 0.1691 0.7574; 0.4979 0.4155 0.7508; 0.3330 0.4998 0.9999; 0.4945 0.7509 0.9939; 0.3285 0.6679 0.2496; 0.5004 0.9181 0.2423; 0.3338 0.5011 0.4987; 0.5038 0.7458 0.5090; 0.3313 0.6659 0.7495; 0.5013 0.9180 0.7584; 0.6688 0.0014 0.0000; 0.8343 0.2485 0.9999; 0.6666 0.1656 0.2491; 0.8346 0.4093 0.2488; 0.6714 0.9970 0.4982; 0.8334 0.2476 0.4996; 0.6662 0.1665 0.7488; 0.8354 0.4138 0.7513; 0.6672 0.4936 0.9946; 0.8390 0.7535 0.9946; 0.8392 0.9220 0.2494; 0.6698 0.4961 0.5098; 0.8362 0.7510 0.5088; 0.6679 0.6658 0.7508; 0.8339 0.9189 0.7503", "Gd": "0.3342 0.0012 0.4934; 0.6664 0.6671 0.2488", "N": "0.0017 0.0054 0.1885; 0.1633 0.2549 0.1886; 0.0023 0.1663 0.4417; 0.1638 0.4228 0.4402; 0.0018 0.9999 0.6906; 0.1673 0.2510 0.6908; 0.0008 0.1670 0.9387; 0.1663 0.4179 0.9401; 0.9972 0.5005 0.1907; 0.1660 0.7468 0.1891; 0.9952 0.6634 0.4410; 0.1427 0.9032 0.4302; 0.9992 0.4994 0.6903; 0.1662 0.7504 0.6900; 0.0015 0.6648 0.9387; 0.1648 0.9148 0.9475; 0.3297 0.0042 0.1985; 0.5005 0.2468 0.1887; 0.3326 0.1952 0.4305; 0.5040 0.4219 0.4407; 0.3322 0.0006 0.7164; 0.4988 0.2493 0.6903; 0.3321 0.1693 0.9466; 0.4971 0.4154 0.9391; 0.3346 0.4999 0.1917; 0.4746 0.7603 0.1774; 0.3347 0.6683 0.4419; 0.5255 0.8999 0.4285; 0.3333 0.4999 0.6891; 0.4984 0.7517 0.6986; 0.3305 0.6646 0.9375; 0.5017 0.9192 0.9457; 0.6693 0.0002 0.1890; 0.8356 0.2448 0.1907; 0.6647 0.1653 0.4408; 0.8326 0.4134 0.4409; 0.6654 0.9996 0.6897; 0.8336 0.2482 0.6896; 0.6668 0.1674 0.9394; 0.8364 0.4138 0.9395; 0.6673 0.4746 0.1803; 0.8574 0.7639 0.1806; 0.6713 0.6622 0.4722; 0.8343 0.9155 0.4410; 0.6673 0.4961 0.6991; 0.8361 0.7517 0.6981; 0.6675 0.6661 0.9468; 0.8339 0.9201 0.9382"}}, "run_times": ["one phase's search with PET-MAD, and its r²SCAN+rVV10 relaxations in our DFT code (96 atoms): 151 s on 4 vCPUs (AMD EPYC).", "one phase's search with PET-MAD, and its r²SCAN+rVV10 relaxations in our DFT code (96 atoms): 142 s on 8 vCPUs (AMD EPYC).", "r²SCAN+rVV10 relaxations and responses to fields and strains, for 1 phase, in our DFT code (96 atoms): 775 s on 8 vCPUs (AMD EPYC).", "the phases relaxed again in r²SCAN, in our DFT code, with steps from PET-MAD (96 atoms): 55 s on 4 vCPUs (AMD EPYC).", "r²SCAN relaxations and responses to fields and strains, for 1 phase, in our DFT code (96 atoms): 626 s on 8 vCPUs (AMD EPYC).", "the phases relaxed again in PBEsol, in our DFT code, with steps from PET-MAD (96 atoms): 28 s on 4 vCPUs (AMD EPYC).", "PBEsol relaxations and responses to fields and strains, for 1 phase, in our DFT code (96 atoms): 439 s on 8 vCPUs (AMD EPYC).", "the phases relaxed again in LDA, in our DFT code, with steps from PET-MAD (96 atoms): 34 s on 4 vCPUs (AMD EPYC).", "LDA relaxations and responses to fields and strains, for 1 phase, in our DFT code (96 atoms): 287 s on 8 vCPUs (AMD EPYC).", "HSE06 relaxations and responses to fields and strains, for 1 phase, in our DFT code (96 atoms): 106 s on one H200."]}